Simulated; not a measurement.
{"material": "amorphous Zn₄₆Sn₂₉Ga₂₀In₅ oxide", "family": "amorphous oxide semiconductors", "design": {"base": "Zn", "second": "Ga", "second_percent": 20, "third": "Sn", "third_percent": 29, "fourth": "In", "fourth_percent": 5}, "nominal_atomic_percent": {"Ga": 8.28, "In": 2.07, "O": 58.59, "Sn": 12.01, "Zn": 19.05}, "method": "One cell of this glass, which learned potentials quenched from the melt and DFT then relaxed. One cell's values scatter about the glass's. Springs kept the hot anions from pairing. So fast a quench leaves more disorder than a real glass has, and the composition may really crystallise or unmix. VASP then calculated the cells in r²SCAN+rVV10 at one k-point, without spin. A cell counts as relaxed if no force is over 0.15 eV/Å. A learned potential proposes how the ions follow a strain or a field, and directions in which it slides are pinned. That can leave one cell's modulus a fifth too high. The moduli are Voigt's averages, an upper bound. Neighbours are counted within 1.32 times the cation's usual distance to its three nearest anions, and their means are over the cations. The mean bond length averages each kind of bond's median. The formation energy is from the elements' crystals and molecules, whose runs had their own cutoff and k-meshes, with no correction. The electrons' responses are plain r²SCAN's. ε∞ is from our DFT code, by perturbation theory on a 3×3×3 mesh, with the cells as VASP had relaxed them. The ions' part of κ is VASP's, with Born charges from a finite field at one k-point. The spectrum is VASP's, of independent electrons on a 3×3×3 mesh, with the empty bands raised by HSE06's shift. Tauc's line is fitted where α is 30,000 to 200,000 per cm, and no gap is given where it ends well below the cells' lowest transitions. The index is at 633 nm, from our DFT code's ε∞, with that spectrum's dispersion.", "check_against_measurements": {"summary": "Against measurements on dense films and bulk glasses of oxides and oxynitrides, this method's mean error, and its root-mean-square error in a change, were: density 1% low and 5% (45 cases); Young's modulus 18% low and 21% (29 cases); index 1% high and 3% (34 cases); dielectric constant κ 3% low and 37% (76 cases); Tauc gap 13% low and 23% (31 cases, and 1 with no value). Over amorphous materials of all sorts, they were 1% high and 2% for 50 bond lengths, and 1% high and 13% for 53 coordination numbers. No formation energy or thermal conductivity was compared. Those cases had ε∞ from VASP's finite field at one k-point, so the index and κ with our DFT code's ε∞ haven't been compared with measurements.", "properties": {"density": {"bar": "met", "least_change_taken_as_resolved": "12%"}, "Young's modulus": {"bar": "missed, with an error in a change of 21% (23% among films), against a bar of 11% and 64% for predicting no change", "least_change_taken_as_resolved": "26%"}, "refractive index": {"bar": "missed, with an error in a change of 4.1% among films, against a bar of 3.5% and 19% for predicting no change", "least_change_taken_as_resolved": "7%"}, "dielectric constant κ": {"bar": "missed, with an error in a change of 37% (45% among films), against a bar of 15% and 90% for predicting no change", "least_change_taken_as_resolved": "57%"}, "mean bond length": {"bar": "missed, with an error in a change of 2.7% among films, against a bar of 2% and 22% for predicting no change", "least_change_taken_as_resolved": "4%"}, "mean coordination number": {"bar": "missed, with an error in a change of 13% (15% among films), against a bar of 10% and 69% for predicting no change", "least_change_taken_as_resolved": "17%"}}}, "atoms_in_the_cell": {"Ga": 8, "In": 2, "O": 58, "Sn": 12, "Zn": 19}, "density_g_per_cm3": 5.964, "youngs_modulus_gpa": 90.849, "mean_coordination": 4.78, "mean_bond_length_angstrom": 2.001, "formation_energy_ev_per_atom": -1.719, "static_dielectric_constant": 18.945, "refractive_index": 2.12, "bulk_modulus_gpa": 77.68, "shear_modulus_gpa": 34.806, "electronic_dielectric_constant": 4.231, "hse06_gap_between_levels_at_gamma_ev": 2.319, "failures": [], "structure_from_the_learned_potential": {"cubic_cell_side_angstrom": 10.718, "positions_angstrom": {"Ga": [[5.689, 0.853, 0.521], [4.06, 6.755, 8.981], [4.648, 6.348, 1.41], [6.147, 4.444, 9.34], [0.394, 5.164, 3.426], [0.543, 9.663, 1.782], [7.123, 7.24, 7.596], [6.164, 1.018, 3.455]], "In": [[0.509, 2.118, 7.434], [1.71, 9.386, 8.126]], "O": [[2.328, 1.445, 2.988], [3.866, 3.24, 4.345], [4.431, 4.458, 1.578], [8.173, 1.0, 7.716], [7.263, 5.713, 8.579], [0.621, 6.848, 4.425], [2.216, 5.462, 2.86], [1.761, 9.332, 3.337], [9.706, 10.037, 0.744], [9.769, 3.389, 8.999], [4.626, 5.374, 6.152], [10.333, 2.065, 0.605], [5.288, 7.819, 7.741], [10.21, 5.106, 1.728], [10.267, 0.2, 3.09], [3.724, 7.856, 1.766], [5.691, 2.168, 2.114], [1.438, 3.991, 6.933], [6.368, 6.241, 2.104], [7.512, 1.232, 0.192], [6.899, 4.586, 3.926], [4.28, 4.628, 9.046], [9.858, 2.005, 5.431], [8.654, 7.61, 3.499], [5.13, 7.899, 4.693], [10.025, 8.928, 5.625], [7.513, 10.689, 2.787], [5.509, 0.122, 7.105], [7.578, 9.916, 5.494], [0.981, 5.392, 9.828], [1.892, 10.3, 0.65], [9.539, 4.981, 4.487], [0.89, 3.394, 3.615], [7.156, 4.401, 0.19], [8.828, 7.233, 0.1], [8.347, 2.76, 2.674], [6.697, 2.019, 4.935], [2.768, 6.268, 7.676], [5.287, 6.554, 10.369], [8.044, 8.764, 8.238], [4.545, 10.579, 1.697], [0.254, 8.258, 8.983], [0.58, 7.805, 1.499], [9.88, 6.124, 7.15], [0.022, 0.052, 7.771], [1.76, 1.129, 5.822], [2.892, 7.852, 9.892], [7.736, 3.665, 6.518], [4.735, 0.205, 4.424], [2.665, 8.783, 6.328], [4.351, 2.473, 7.015], [3.43, 10.196, 8.966], [1.876, 2.055, 9.022], [7.536, 6.96, 5.837], [1.972, 3.286, 0.816], [4.483, 1.86, 10.292], [5.676, 9.762, 10.414], [6.564, 2.783, 8.766]], "Sn": [[0.051, 3.995, 0.14], [3.352, 4.291, 7.21], [2.76, 3.51, 2.715], [3.716, 9.373, 0.276], [9.014, 10.047, 7.016], [8.887, 0.986, 1.613], [6.56, 1.98, 6.966], [8.452, 3.309, 4.668], [9.504, 6.863, 5.323], [6.593, 3.976, 2.016], [0.677, 1.505, 4.188], [5.626, 9.539, 5.601]], "Zn": [[0.839, 5.777, 7.916], [3.552, 1.611, 5.352], [7.168, 6.545, 0.128], [3.271, 10.473, 3.066], [1.031, 7.226, 10.428], [2.077, 7.387, 2.736], [5.354, 4.242, 4.88], [8.675, 9.535, 3.868], [5.456, 9.637, 8.599], [1.224, 8.715, 5.092], [6.761, 6.844, 3.944], [8.797, 4.669, 7.81], [3.834, 7.206, 6.126], [1.48, 1.364, 0.079], [8.347, 2.093, 9.418], [3.661, 1.364, 8.621], [3.631, 3.529, 10.577], [9.339, 8.817, 9.92], [9.496, 6.99, 1.835]]}}, "structure_relaxed_by_dft": {"cubic_cell_side_angstrom": 10.685, "positions_angstrom": {"Ga": [[5.673, 0.863, 0.538], [4.043, 6.751, 8.914], [4.637, 6.328, 1.387], [6.099, 4.445, 9.317], [0.409, 5.146, 3.428], [0.542, 9.627, 1.782], [7.11, 7.221, 7.561], [6.119, 0.981, 3.45]], "In": [[0.477, 2.125, 7.426], [1.721, 9.382, 8.102]], "O": [[2.327, 1.431, 2.983], [3.859, 3.237, 4.352], [4.425, 4.435, 1.559], [8.149, 1.018, 7.686], [7.234, 5.698, 8.55], [0.646, 6.824, 4.449], [2.231, 5.443, 2.848], [1.744, 9.304, 3.342], [9.682, 9.996, 0.72], [9.75, 3.378, 8.962], [4.609, 5.35, 6.144], [10.304, 2.046, 0.592], [5.284, 7.836, 7.681], [10.173, 5.073, 1.734], [10.231, 0.198, 3.079], [3.718, 7.835, 1.766], [5.662, 2.165, 2.121], [1.372, 4.0, 6.907], [6.367, 6.231, 2.066], [7.489, 1.236, 0.192], [6.891, 4.585, 3.902], [4.224, 4.624, 8.994], [9.811, 1.975, 5.42], [8.639, 7.581, 3.474], [5.094, 7.864, 4.646], [9.984, 8.921, 5.592], [7.488, 10.645, 2.768], [5.489, 0.131, 7.109], [7.515, 9.874, 5.486], [1.005, 5.367, 9.8], [1.894, 10.259, 0.643], [9.522, 4.959, 4.491], [0.917, 3.384, 3.653], [7.157, 4.368, 0.182], [8.843, 7.176, 0.057], [8.335, 2.744, 2.658], [6.662, 2.02, 4.914], [2.729, 6.279, 7.614], [5.285, 6.511, 10.304], [8.016, 8.756, 8.224], [4.55, 10.542, 1.727], [0.285, 8.19, 8.915], [0.585, 7.765, 1.511], [9.805, 6.149, 7.14], [0.017, 0.05, 7.762], [1.745, 1.117, 5.826], [2.892, 7.82, 9.875], [7.694, 3.67, 6.49], [4.701, 0.184, 4.446], [2.704, 8.801, 6.294], [4.332, 2.48, 6.993], [3.443, 10.161, 8.95], [1.879, 2.058, 8.983], [7.499, 6.942, 5.796], [1.96, 3.268, 0.825], [4.456, 1.858, 10.273], [5.685, 9.714, 10.421], [6.529, 2.78, 8.743]], "Sn": [[0.058, 3.979, 0.14], [3.289, 4.28, 7.163], [2.773, 3.487, 2.712], [3.72, 9.345, 0.286], [8.974, 10.036, 6.984], [8.866, 0.975, 1.603], [6.525, 1.977, 6.946], [8.425, 3.292, 4.649], [9.467, 6.845, 5.296], [6.579, 3.959, 2.006], [0.677, 1.49, 4.185], [5.559, 9.472, 5.634]], "Zn": [[0.805, 5.86, 7.91], [3.541, 1.592, 5.348], [7.168, 6.519, 0.104], [3.262, 10.421, 3.082], [1.045, 7.195, 10.417], [2.084, 7.366, 2.764], [5.38, 4.199, 4.907], [8.635, 9.502, 3.862], [5.515, 9.626, 8.605], [1.22, 8.71, 5.104], [6.731, 6.835, 3.907], [8.769, 4.654, 7.788], [3.791, 7.158, 6.051], [1.483, 1.348, 0.065], [8.311, 2.109, 9.394], [3.672, 1.359, 8.582], [3.594, 3.532, 10.522], [9.335, 8.781, 9.864], [9.461, 6.958, 1.817]]}}, "run_times": ["r²SCAN response to a field in our DFT code, 4 runs (99 atoms): 26 to 32 s each on one H100."]}